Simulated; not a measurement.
{"material": "PdIn on CdSe(0001)", "family": "semiconductors under one contact", "design": {"semiconductor": "CdSe", "face": "(0001)", "contact": "PdIn"}, "name": "PdIn on CdSe(0001)", "semiconductor": "CdSe", "semiconductor_face": "(0001)", "contact": "PdIn", "contact_structure": "CsCl type", "contact_space_group": "Pm-3m", "spin": "none, so any magnetic order is left out", "terminating_element": null, "segregated_element": null, "method": "Periodic cells of alternating semiconductor and contact, each with two interfaces and its own orientation of the contact, which takes the strain. The learned potential PET-MAD chose each cell's endings and arrangement. Our DFT code then relaxed all but the semiconductor's middle in r²SCAN (PAW, 480 eV). A barrier joins r²SCAN's Fermi level to the bulk's HSE06 band edges through the electrostatic potential in that middle, with spin–orbit coupling in the valence edge. It is the named face's, and the interface energy is the mean of that face's and the opposite one's. The interface energy is against the bulk semiconductor and the strained contact, whose strain energy is the learned potential's, at the chemical potentials given, which are in the middle of any range that is left free, and against the pure element for any added atoms. That with no reservoir has each cell at the potentials that favour it least, of those that the two crystals allow. A relaxation has settled once its forces are under 0.12 eV/Å and the next step promises under 0.03 eV, or once they are under 0.35 eV/Å and two steps have gained under 0.03 eV.", "check_against_measurements": {"summary": "The calculated electron barriers were compared with 84 published values, for cleanly laid metals and a few silicides on 16 semiconductors, and their difference between two semiconductors under one contact was 0.42 eV off (root mean square), or 0.38 eV without two partly finished cases. Diamond, SiC, GaN and ZnO were then set aside, as their barriers had been 0.6 to 1.2 eV off in separate checks of changing the contact, and on the other eleven it was 0.30 eV off, against 0.58 eV for predicting none, with barriers that were 0.16 eV too low on average, and nearly 0.4 eV on ZnS, ZnTe and CdTe. The difference between two contacts on one III–V crystal was worse than predicting none, and so was that between two nitrides or other such compounds on Si or Ge. On Ge, counting a later comparison, six of the seven contacts that were calculated under 0.35 eV measure 0.49 to 0.60. The ordered alloys, InAs, GaSb, AlSb, AlP, BP, BAs, BeTe, CdSe, the polar faces of CdS, compound contacts on any of these but Si and Ge, hole barriers, interface energies and the effect of changing the face are unchecked.", "properties": {"electron barrier": {"bar": "missed, with an error in a change of 0.42 eV, against a bar of 0.40 and 1.50 for predicting no change, once two partly finished cases are counted", "least_change_taken_as_resolved": "0.45 eV"}}, "failed": {"a barrier's change between two contacts on one III–V crystal": "an error in a change of 0.22 eV, against a bar of 0.40 and 0.17 for predicting no change", "a barrier's change between two nitrides or other such compounds on Si or Ge": "an error in a change of 0.36 eV, against a bar of 0.40 and 0.26 for predicting no change"}}, "notes": ["on this polar face the barrier is rough, as the potential's slope in the semiconductor's middle is followed in a straight line to the face", "every interface is clean and at 0 K; the search lets the outer 3 to 4 Å of each crystal mix, which for a reactive metal can take up most or all of the contact, as that may be only 11 Å thick", "the search is short and can miss the lowest arrangement, and the barriers have no image lowering or band bending", "the k-mesh is shifted to leave out the zone's centre, so states at a band's very edge aren't sampled; a negative barrier means that the Fermi level lies in the band, and its size is rough", "VASP supplied the band edges' small steps from the k-mesh to the true extrema, and the spin–orbit shift", "the search could add or remove outer atoms, so the element that meets the contact needn't be the one that usually ends this face"], "caution": "Some of these results are doubtful; see the notes after them.", "electron_barrier_eV": -0.07, "hole_barrier_eV": 1.48, "hse06_band_gap_eV": 1.41, "interface_energy_J_per_m2": 0.7, "interface_energy_with_no_reservoir_J_per_m2": 1.27, "values_are": "means over the cells", "cells_without_a_result": 0, "barrier_standard_error_eV": 0.08, "barrier_standard_error_is": "from the 0.14 eV by which such a contact's cells usually scatter", "chemical_potentials_against_the_elements_eV": {"Cd": -0.76, "Se": -0.76, "Pd": -0.57, "In": -0.57}, "cells": [{"contact_face": "(210)", "contact_strains_percent": [3.0, -0.2], "area_angstrom2": 98.1, "formula": "Cd42In35Pd32Se49", "electron_barrier_eV": 0.01, "hole_barrier_eV": 1.41, "interface_energy_J_per_m2": 0.7, "rough_electron_barrier_at_the_opposite_face_eV": -0.05, "k_mesh": [4, 2, 1], "largest_force_eV_per_angstrom": 0.051, "relaxation_settled": true, "thickest_mixed_layer_angstrom": 0.3, "contact_atoms": 67, "contact_atoms_over_3.6_angstrom_from_the_semiconductors": 46, "structure_from_the_learned_potential": {"lattice_angstrom": [[0.0, 7.528, 0.0], [-13.038, 0.0, 0.0], [4.904, -2.194, 39.737]], "species": ["In", "In", "In", "In", "Pd", "Pd", "Pd", "Pd", "In", "In", "In", "In", "Pd", "Pd", "Pd", "Pd", "Se", "In", "In", "In", "Se", "Se", "Se", "Se", "Se", "Se", "Cd", "Cd", "Cd", "Cd", "Cd", "Cd", "Se", "Se", "Se", "Se", "Se", "Se", "Cd", "Cd", "Cd", "Cd", "Cd", "Cd", "Se", "Se", "Se", "Se", "Se", "Se", "Cd", "Cd", "Cd", "Cd", "Cd", "Cd", "Se", "Se", "Se", "Se", "Se", "Se", "Cd", "Cd", "Cd", "Cd", "Cd", "Cd", "Se", "Se", "Se", "Se", "Se", "Se", "Cd", "Cd", "Cd", "Cd", "Cd", "Cd", "Se", "Se", "Se", "Se", "Se", "Se", "Cd", "Cd", "Cd", "Cd", "Cd", "Cd", "Se", "Se", "Se", "Se", "Se", "Se", "Cd", "Cd", "Cd", "Cd", "Cd", "Cd", "Se", "Se", "Se", "Se", "Se", "Se", "In", "In", "In", "In", "Pd", "Pd", "Pd", "Pd", "In", "In", "In", "In", "Pd", "Pd", "Pd", "Pd", "In", "In", "In", "In", "Pd", "Pd", "Pd", "Pd", "In", "In", "In", "In", "Pd", "Pd", "Pd", "Pd", "In", "In", "In", "In", "Pd", "Pd", "Pd", "Pd", "In", "In", "In", "In", "Pd", "Pd", "Pd", "Pd"], "cartesian_positions_angstrom": [[-8.716, 4.339, -17.994], [-5.382, 4.33, -17.878], [-12.021, 4.341, -17.91], [-2.175, 4.347, -17.796], [-10.399, 6.644, -17.199], [-6.994, 6.657, -17.176], [-0.53, 6.697, -16.85], [-3.824, 6.698, -16.849], [-8.705, 1.263, -16.382], [-2.178, 1.351, -16.215], [-5.473, 1.301, -16.285], [-11.924, 1.294, -16.29], [-7.08, 3.442, -15.917], [-10.336, 3.448, -15.939], [-3.899, 3.482, -15.638], [-0.455, 3.483, -15.654], [-8.696, 5.53, -15.395], [-11.842, 5.632, -15.029], [-5.551, 5.63, -15.022], [-2.176, 5.585, -14.978], [-8.682, 2.489, -13.168], [-4.279, 2.617, -13.063], [-0.056, 2.618, -13.072], [-10.983, 6.258, -12.63], [-6.404, 6.254, -12.621], [-2.173, 6.275, -12.473], [-8.694, 0.089, -12.096], [-6.542, 3.592, -11.982], [-10.827, 3.596, -11.995], [-0.022, 0.234, -11.893], [-4.326, 0.23, -11.892], [-2.164, 3.627, -11.783], [-8.693, 7.519, -9.402], [-6.544, 3.747, -9.331], [-10.838, 3.747, -9.34], [0.016, 0.043, -9.256], [-4.362, 0.043, -9.255], [-2.17, 3.77, -9.185], [-10.839, 6.264, -8.427], [-12.994, 2.541, -8.384], [-6.544, 6.266, -8.427], [-8.692, 2.468, -8.408], [-2.172, 6.324, -8.409], [-4.383, 2.541, -8.383], [-10.865, 6.273, -5.757], [-13.038, 2.509, -5.757], [-6.519, 6.273, -5.757], [-8.692, 2.509, -5.757], [-2.173, 6.273, -5.757], [-4.346, 2.509, -5.757], [-8.692, 7.528, -4.877], [-10.865, 3.764, -4.877], [-4.346, 7.528, -4.877], [-6.519, 3.764, -4.877], [0.0, 0.0, -4.877], [-2.173, 3.764, -4.877], [-8.692, 7.528, -2.212], [-10.865, 3.764, -2.212], [-4.346, 7.528, -2.212], [-6.519, 3.764, -2.212], [0.0, 0.0, -2.212], [-2.173, 3.764, -2.212], [-10.865, 6.273, -1.332], [-13.038, 2.509, -1.332], [-6.519, 6.273, -1.332], [-8.692, 2.509, -1.332], [-2.173, 6.273, -1.332], [-4.346, 2.509, -1.332], [-10.865, 6.273, 1.332], [-13.038, 2.509, 1.332], [-6.519, 6.273, 1.332], [-8.692, 2.509, 1.332], [-2.173, 6.273, 1.332], [-4.346, 2.509, 1.332], [-8.692, 7.528, 2.212], [-10.865, 3.764, 2.212], [-4.346, 7.528, 2.212], [-6.519, 3.764, 2.212], [0.0, 0.0, 2.212], [-2.173, 3.764, 2.212], [-8.692, 7.528, 4.877], [-10.865, 3.764, 4.877], [-4.346, 7.528, 4.877], [-6.519, 3.764, 4.877], [0.0, 0.0, 4.877], [-2.173, 3.764, 4.877], [-10.865, 6.273, 5.757], [-13.038, 2.509, 5.757], [-6.519, 6.273, 5.757], [-8.692, 2.509, 5.757], [-2.173, 6.273, 5.757], [-4.346, 2.509, 5.757], [-10.924, 6.297, 8.435], [-13.024, 2.458, 8.416], [-6.461, 6.296, 8.437], [-8.69, 2.533, 8.443], [-2.179, 6.336, 8.437], [-4.368, 2.451, 8.418], [-2.179, 3.796, 9.072], [-8.692, 7.508, 9.123], [-6.498, 3.784, 9.253], [-10.884, 3.782, 9.242], [-0.024, 0.004, 9.461], [-4.328, 0.002, 9.48], [-2.178, 3.391, 11.671], [-8.695, 7.294, 11.831], [-6.216, 3.745, 11.906], [-11.176, 3.738, 11.892], [-0.228, 7.385, 12.164], [-4.135, 7.375, 12.185], [-3.917, 4.87, 12.966], [-0.434, 4.883, 12.944], [-7.045, 5.815, 13.324], [-10.334, 5.801, 13.311], [-2.17, 0.321, 14.061], [-5.537, 0.376, 14.261], [-11.846, 0.365, 14.232], [-8.689, 0.548, 14.304], [-10.349, 2.637, 14.485], [-7.036, 2.646, 14.498], [-0.56, 2.413, 14.778], [-3.774, 2.41, 14.808], [-2.159, 4.728, 15.245], [-8.695, 4.747, 15.32], [-5.311, 4.735, 15.419], [-12.062, 4.73, 15.386], [-3.761, 6.892, 16.11], [-0.556, 6.891, 16.105], [-7.082, 6.941, 16.269], [-10.318, 6.94, 16.257], [-2.134, 1.561, 16.929], [-5.491, 1.7, 16.894], [-8.699, 1.721, 16.903], [-11.9, 1.682, 16.869], [-0.56, 3.865, 17.586], [-3.744, 3.861, 17.591], [-7.068, 3.904, 17.526], [-10.343, 3.89, 17.517], [-2.122, 6.121, 18.315], [-5.407, 6.056, 18.308], [-8.739, 6.013, 18.375], [-11.955, 6.034, 18.338], [-0.476, 0.764, 19.029], [-3.825, 0.772, 18.974], [-7.102, 0.767, 19.033], [-10.311, 0.762, 19.05], [-2.098, 2.997, 19.765], [-5.487, 3.025, 19.69], [-8.739, 3.029, 19.662], [-11.887, 3.007, 19.71], [-0.482, 5.231, 20.502], [-3.78, 5.206, 20.42], [-7.112, 5.222, 20.484], [-10.327, 5.19, 20.588], [-2.176, -0.104, 21.12], [-5.426, -0.132, 21.109], [-8.72, -0.1, 21.225], [-11.899, -0.089, 21.232]]}, "structure_relaxed_in_r2scan": {"lattice_angstrom": [[0.0, 7.528, 0.0], [-13.038, 0.0, 0.0], [4.892, -2.044, 39.771]], "species": ["In", "In", "In", "In", "Pd", "Pd", "Pd", "Pd", "In", "In", "In", "In", "Pd", "Pd", "Pd", "Pd", "Se", "In", "In", "In", "Se", "Se", "Se", "Se", "Se", "Se", "Cd", "Cd", "Cd", "Cd", "Cd", "Cd", "Se", "Se", "Se", "Se", "Se", "Se", "Cd", "Cd", "Cd", "Cd", "Cd", "Cd", "Se", "Se", "Se", "Se", "Se", "Se", "Cd", "Cd", "Cd", "Cd", "Cd", "Cd", "Se", "Se", "Se", "Se", "Se", "Se", "Cd", "Cd", "Cd", "Cd", "Cd", "Cd", "Se", "Se", "Se", "Se", "Se", "Se", "Cd", "Cd", "Cd", "Cd", "Cd", "Cd", "Se", "Se", "Se", "Se", "Se", "Se", "Cd", "Cd", "Cd", "Cd", "Cd", "Cd", "Se", "Se", "Se", "Se", "Se", "Se", "Cd", "Cd", "Cd", "Cd", "Cd", "Cd", "Se", "Se", "Se", "Se", "Se", "Se", "In", "In", "In", "In", "Pd", "Pd", "Pd", "Pd", "In", "In", "In", "In", "Pd", "Pd", "Pd", "Pd", "In", "In", "In", "In", "Pd", "Pd", "Pd", "Pd", "In", "In", "In", "In", "Pd", "Pd", "Pd", "Pd", "In", "In", "In", "In", "Pd", "Pd", "Pd", "Pd", "In", "In", "In", "In", "Pd", "Pd", "Pd", "Pd"], "cartesian_positions_angstrom": [[-8.72, 4.318, -18.056], [-5.352, 4.281, -17.9], [-12.032, 4.308, -17.932], [-2.162, 4.28, -17.792], [-10.277, 6.673, -17.12], [-7.131, 6.699, -17.109], [-0.536, 6.739, -16.899], [-3.814, 6.717, -16.924], [-8.723, 1.312, -16.383], [-2.167, 1.355, -16.247], [-5.476, 1.289, -16.289], [-11.913, 1.305, -16.3], [-7.093, 3.502, -15.975], [-10.325, 3.529, -15.982], [-3.907, 3.466, -15.627], [-0.447, 3.491, -15.649], [-8.69, 5.499, -15.306], [-11.866, 5.68, -15.069], [-5.528, 5.673, -15.077], [-2.179, 5.604, -15.036], [-8.682, 2.48, -13.087], [-4.284, 2.63, -13.035], [-0.061, 2.627, -13.035], [-10.992, 6.243, -12.632], [-6.394, 6.241, -12.638], [-2.176, 6.281, -12.508], [-8.693, 0.056, -12.114], [-6.544, 3.604, -11.974], [-10.835, 3.602, -11.987], [-0.025, 0.228, -11.916], [-4.325, 0.225, -11.921], [-2.166, 3.658, -11.794], [-8.692, 7.506, -9.394], [-6.542, 3.744, -9.308], [-10.84, 3.743, -9.316], [0.015, 0.036, -9.26], [-4.362, 0.037, -9.264], [-2.172, 3.77, -9.177], [-10.84, 6.263, -8.44], [-13.0, 2.532, -8.395], [-6.544, 6.267, -8.439], [-8.693, 2.454, -8.422], [-2.174, 6.325, -8.422], [-4.38, 2.531, -8.394], [-10.865, 6.273, -5.757], [-13.038, 2.509, -5.757], [-6.519, 6.273, -5.757], [-8.692, 2.509, -5.757], [-2.173, 6.273, -5.757], [-4.346, 2.509, -5.757], [-8.692, 7.528, -4.877], [-10.865, 3.764, -4.877], [-4.346, 7.528, -4.877], [-6.519, 3.764, -4.877], [0.0, 0.0, -4.877], [-2.173, 3.764, -4.877], [-8.692, 7.528, -2.212], [-10.865, 3.764, -2.212], [-4.346, 7.528, -2.212], [-6.519, 3.764, -2.212], [0.0, 0.0, -2.212], [-2.173, 3.764, -2.212], [-10.865, 6.273, -1.332], [-13.038, 2.509, -1.332], [-6.519, 6.273, -1.332], [-8.692, 2.509, -1.332], [-2.173, 6.273, -1.332], [-4.346, 2.509, -1.332], [-10.865, 6.273, 1.332], [-13.038, 2.509, 1.332], [-6.519, 6.273, 1.332], [-8.692, 2.509, 1.332], [-2.173, 6.273, 1.332], [-4.346, 2.509, 1.332], [-8.692, 7.528, 2.212], [-10.865, 3.764, 2.212], [-4.346, 7.528, 2.212], [-6.519, 3.764, 2.212], [0.0, 0.0, 2.212], [-2.173, 3.764, 2.212], [-8.692, 7.528, 4.877], [-10.865, 3.764, 4.877], [-4.346, 7.528, 4.877], [-6.519, 3.764, 4.877], [0.0, 0.0, 4.877], [-2.173, 3.764, 4.877], [-10.865, 6.273, 5.757], [-13.038, 2.509, 5.757], [-6.519, 6.273, 5.757], [-8.692, 2.509, 5.757], [-2.173, 6.273, 5.757], [-4.346, 2.509, 5.757], [-10.925, 6.299, 8.412], [-13.017, 2.465, 8.398], [-6.45, 6.3, 8.415], [-8.686, 2.545, 8.422], [-2.173, 6.347, 8.426], [-4.368, 2.46, 8.397], [-2.176, 3.806, 9.083], [-8.689, 7.513, 9.092], [-6.494, 3.793, 9.264], [-10.88, 3.79, 9.252], [-0.015, 0.016, 9.47], [-4.324, 0.019, 9.486], [-2.18, 3.345, 11.661], [-8.685, 7.286, 11.759], [-6.224, 3.735, 11.916], [-11.148, 3.724, 11.902], [-0.196, 7.334, 12.15], [-4.138, 7.344, 12.17], [-3.905, 4.851, 12.962], [-0.44, 4.846, 12.947], [-7.032, 5.845, 13.296], [-10.35, 5.844, 13.266], [-2.173, 0.319, 14.129], [-5.534, 0.366, 14.294], [-11.85, 0.347, 14.272], [-8.691, 0.456, 14.316], [-10.319, 2.607, 14.512], [-7.074, 2.623, 14.533], [-0.532, 2.411, 14.816], [-3.788, 2.407, 14.858], [-2.168, 4.701, 15.24], [-8.706, 4.764, 15.305], [-5.304, 4.73, 15.406], [-12.055, 4.733, 15.372], [-3.762, 6.868, 16.142], [-0.551, 6.867, 16.137], [-7.084, 6.904, 16.27], [-10.323, 6.888, 16.273], [-2.123, 1.561, 16.936], [-5.537, 1.669, 16.9], [-8.72, 1.655, 16.916], [-11.858, 1.644, 16.883], [-0.549, 3.851, 17.598], [-3.74, 3.854, 17.62], [-7.087, 3.889, 17.51], [-10.341, 3.876, 17.517], [-2.11, 6.092, 18.326], [-5.432, 6.02, 18.311], [-8.732, 5.965, 18.371], [-11.965, 5.986, 18.38], [-0.474, 0.754, 19.039], [-3.823, 0.77, 18.963], [-7.109, 0.758, 19.04], [-10.318, 0.768, 19.075], [-2.074, 2.984, 19.739], [-5.523, 3.022, 19.64], [-8.747, 3.061, 19.691], [-11.888, 3.049, 19.747], [-0.532, 5.264, 20.552], [-3.79, 5.252, 20.41], [-7.077, 5.259, 20.536], [-10.318, 5.253, 20.61], [-2.201, -0.016, 21.151], [-5.418, -0.041, 21.098], [-8.692, -0.007, 21.207], [-11.924, -0.011, 21.234]]}}, {"contact_face": "(100)", "contact_strains_percent": [-2.2, -5.9], "area_angstrom2": 98.1, "formula": "Cd42In46Pd40Se49", "electron_barrier_eV": -0.14, "hole_barrier_eV": 1.55, "interface_energy_J_per_m2": 0.7, "rough_electron_barrier_at_the_opposite_face_eV": -0.4, "k_mesh": [4, 2, 1], "largest_force_eV_per_angstrom": 0.039, "relaxation_settled": true, "thickest_mixed_layer_angstrom": 0.5, "contact_atoms": 86, "contact_atoms_over_3.6_angstrom_from_the_semiconductors": 66, "structure_from_the_learned_potential": {"lattice_angstrom": [[-8.692, 0.0, 0.0], [2.173, -11.292, 0.0], [1.066, -1.96, 43.369]], "species": ["Pd", "Pd", "Pd", "Pd", "Pd", "Pd", "Pd", "Pd", "Pd", "Pd", "Se", "In", "In", "In", "In", "In", "In", "In", "Se", "Se", "Se", "Se", "Se", "Se", "Cd", "Cd", "Cd", "Cd", "Cd", "Cd", "Se", "Se", "Se", "Se", "Se", "Se", "Cd", "Cd", "Cd", "Cd", "Cd", "Cd", "Se", "Se", "Se", "Se", "Se", "Se", "Cd", "Cd", "Cd", "Cd", "Cd", "Cd", "Se", "Se", "Se", "Se", "Se", "Se", "Cd", "Cd", "Cd", "Cd", "Cd", "Cd", "Se", "Se", "Se", "Se", "Se", "Se", "Cd", "Cd", "Cd", "Cd", "Cd", "Cd", "Se", "Se", "Se", "Se", "Se", "Se", "Cd", "Cd", "Cd", "Cd", "Cd", "Cd", "Se", "Se", "Se", "Se", "Se", "Se", "Cd", "Cd", "Cd", "Cd", "Cd", "Cd", "Se", "Se", "Se", "Se", "Se", "Se", "In", "In", "In", "In", "In", "In", "In", "In", "In", "Pd", "Pd", "Pd", "Pd", "Pd", "Pd", "Pd", "Pd", "Pd", "Pd", "In", "In", "In", "In", "In", "In", "In", "In", "In", "In", "Pd", "Pd", "Pd", "Pd", "Pd", "Pd", "Pd", "Pd", "Pd", "Pd", "In", "In", "In", "In", "In", "In", "In", "In", "In", "In", "Pd", "Pd", "Pd", "Pd", "Pd", "Pd", "Pd", "Pd", "Pd", "Pd", "In", "In", "In", "In", "In", "In", "In", "In", "In", "In"], "cartesian_positions_angstrom": [[-6.499, -8.188, -17.414], [-2.152, -8.122, -17.423], [-0.05, -5.819, -17.277], [-4.246, -5.816, -17.277], [-2.16, -3.443, -17.072], [-4.353, -10.466, -17.075], [0.018, -10.403, -17.056], [-4.344, -1.343, -16.908], [-6.505, -3.611, -16.886], [0.012, -1.358, -16.897], [-2.152, -6.2, -15.782], [-6.498, -6.217, -15.631], [-2.181, -9.984, -15.528], [-6.501, -10.003, -15.491], [-4.268, -3.774, -15.399], [-0.053, -3.781, -15.398], [-6.509, -1.279, -15.32], [-2.169, -1.222, -15.321], [-2.171, -8.882, -13.014], [-6.515, -8.865, -12.983], [-4.337, -4.925, -12.908], [0.003, -4.925, -12.907], [-6.518, -1.248, -12.674], [-2.168, -1.261, -12.673], [-0.018, -7.544, -12.145], [-4.322, -7.545, -12.138], [-6.512, -3.801, -11.85], [-2.166, -3.815, -11.825], [2.171, -11.242, -11.792], [-2.166, -11.245, -11.803], [-4.343, -7.519, -9.45], [-0.001, -7.52, -9.453], [-2.172, -3.777, -9.219], [-6.518, -3.778, -9.238], [2.176, -11.257, -9.192], [-4.345, 0.036, -9.202], [-6.518, -8.702, -8.404], [0.006, -5.067, -8.39], [-2.17, -8.703, -8.402], [-4.349, -5.065, -8.39], [-6.513, -1.262, -8.378], [-2.172, -1.253, -8.378], [-6.519, -8.782, -5.757], [0.0, -5.018, -5.757], [-2.173, -8.782, -5.757], [-4.346, -5.018, -5.757], [-6.519, -1.255, -5.757], [-2.173, -1.255, -5.757], [-4.346, -7.528, -4.877], [-6.519, -3.764, -4.877], [0.0, -7.528, -4.877], [-2.173, -3.764, -4.877], [-4.346, 0.0, -4.877], [0.0, 0.0, -4.877], [-4.346, -7.528, -2.212], [-6.519, -3.764, -2.212], [0.0, -7.528, -2.212], [-2.173, -3.764, -2.212], [-4.346, 0.0, -2.212], [0.0, 0.0, -2.212], [-6.519, -8.782, -1.332], [0.0, -5.018, -1.332], [-2.173, -8.782, -1.332], [-4.346, -5.018, -1.332], [-6.519, -1.255, -1.332], [-2.173, -1.255, -1.332], [-6.519, -8.782, 1.332], [0.0, -5.018, 1.332], [-2.173, -8.782, 1.332], [-4.346, -5.018, 1.332], [-6.519, -1.255, 1.332], [-2.173, -1.255, 1.332], [-4.346, -7.528, 2.212], [-6.519, -3.764, 2.212], [0.0, -7.528, 2.212], [-2.173, -3.764, 2.212], [-4.346, 0.0, 2.212], [0.0, 0.0, 2.212], [-4.346, -7.528, 4.877], [-6.519, -3.764, 4.877], [0.0, -7.528, 4.877], [-2.173, -3.764, 4.877], [-4.346, 0.0, 4.877], [0.0, 0.0, 4.877], [-6.519, -8.782, 5.757], [0.0, -5.018, 5.757], [-2.173, -8.782, 5.757], [-4.346, -5.018, 5.757], [-6.519, -1.255, 5.757], [-2.173, -1.255, 5.757], [-6.489, -8.74, 8.446], [-0.094, -5.079, 8.459], [-2.133, -8.78, 8.417], [-4.344, -4.972, 8.442], [-6.519, -1.317, 8.426], [-2.154, -1.268, 8.43], [-4.352, -0.018, 9.162], [-6.489, -11.261, 9.166], [-4.299, -7.494, 9.224], [-6.585, -3.85, 9.24], [0.005, -7.561, 9.414], [-2.178, -3.747, 9.426], [-2.236, -10.986, 11.838], [0.02, -0.245, 11.842], [-3.822, -7.292, 11.871], [-7.078, -3.931, 11.894], [-2.535, -3.418, 12.041], [0.317, -7.823, 12.045], [-1.892, -8.656, 13.348], [-0.353, -2.561, 13.37], [-4.374, -11.25, 13.442], [-3.027, -5.429, 13.882], [0.837, -5.772, 13.876], [1.118, -10.048, 13.866], [-3.331, -1.109, 13.892], [-5.566, -3.311, 13.975], [-5.321, -7.868, 13.974], [-5.431, -5.586, 15.428], [-1.188, -1.103, 15.532], [-1.011, -10.049, 15.528], [-5.411, -10.041, 15.573], [-5.504, -1.136, 15.587], [-3.117, -7.779, 15.628], [-7.766, -3.38, 15.638], [-3.39, -3.321, 15.707], [-1.088, -5.577, 15.732], [1.202, -7.841, 15.712], [-3.298, -1.035, 17.364], [-1.018, -7.851, 17.363], [-3.222, -10.097, 17.263], [-7.679, -1.062, 17.275], [-1.177, -3.312, 17.367], [-3.31, -5.582, 17.401], [-5.35, -7.823, 17.406], [1.1, -10.123, 17.37], [-5.532, -3.349, 17.402], [-7.566, -5.585, 17.401], [-5.502, -1.047, 19.043], [-3.181, -7.88, 19.134], [-5.382, -10.105, 19.062], [-1.122, -1.063, 19.122], [-3.339, -3.297, 19.134], [-5.434, -5.591, 19.208], [1.147, -7.867, 19.14], [-1.08, -10.086, 19.117], [-7.698, -3.287, 19.125], [-1.092, -5.592, 19.075], [-3.305, -1.05, 20.889], [-1.063, -7.837, 20.916], [-3.26, -10.114, 20.91], [-7.619, -1.047, 20.884], [-1.134, -3.322, 20.88], [-3.234, -5.584, 20.902], [-5.406, -7.865, 20.909], [1.098, -10.104, 20.909], [-5.478, -3.299, 20.882], [-7.649, -5.585, 20.896], [-5.455, -1.128, 22.706], [-3.279, -7.807, 22.687], [-5.426, -10.123, 22.703], [-1.105, -1.114, 22.65], [-3.294, -3.312, 22.66], [-5.44, -5.533, 22.611], [1.134, -7.808, 22.688], [-1.085, -10.112, 22.698], [-7.632, -3.339, 22.641], [-1.097, -5.485, 22.741], [-3.27, -1.113, 24.458], [-1.08, -7.773, 24.305], [-3.265, -10.128, 24.407], [-7.626, -1.152, 24.436], [-1.108, -3.292, 24.503], [-3.31, -5.514, 24.473], [-5.428, -7.768, 24.446], [1.091, -10.129, 24.4], [-5.448, -3.349, 24.51], [-7.573, -5.514, 24.475]]}, "structure_relaxed_in_r2scan": {"lattice_angstrom": [[-8.692, 0.0, 0.0], [2.173, -11.292, 0.0], [1.069, -1.953, 43.338]], "species": ["Pd", "Pd", "Pd", "Pd", "Pd", "Pd", "Pd", "Pd", "Pd", "Pd", "Se", "In", "In", "In", "In", "In", "In", "In", "Se", "Se", "Se", "Se", "Se", "Se", "Cd", "Cd", "Cd", "Cd", "Cd", "Cd", "Se", "Se", "Se", "Se", "Se", "Se", "Cd", "Cd", "Cd", "Cd", "Cd", "Cd", "Se", "Se", "Se", "Se", "Se", "Se", "Cd", "Cd", "Cd", "Cd", "Cd", "Cd", "Se", "Se", "Se", "Se", "Se", "Se", "Cd", "Cd", "Cd", "Cd", "Cd", "Cd", "Se", "Se", "Se", "Se", "Se", "Se", "Cd", "Cd", "Cd", "Cd", "Cd", "Cd", "Se", "Se", "Se", "Se", "Se", "Se", "Cd", "Cd", "Cd", "Cd", "Cd", "Cd", "Se", "Se", "Se", "Se", "Se", "Se", "Cd", "Cd", "Cd", "Cd", "Cd", "Cd", "Se", "Se", "Se", "Se", "Se", "Se", "In", "In", "In", "In", "In", "In", "In", "In", "In", "Pd", "Pd", "Pd", "Pd", "Pd", "Pd", "Pd", "Pd", "Pd", "Pd", "In", "In", "In", "In", "In", "In", "In", "In", "In", "In", "Pd", "Pd", "Pd", "Pd", "Pd", "Pd", "Pd", "Pd", "Pd", "Pd", "In", "In", "In", "In", "In", "In", "In", "In", "In", "In", "Pd", "Pd", "Pd", "Pd", "Pd", "Pd", "Pd", "Pd", "Pd", "Pd", "In", "In", "In", "In", "In", "In", "In", "In", "In", "In"], "cartesian_positions_angstrom": [[-6.505, -8.193, -17.44], [-2.159, -8.114, -17.44], [-0.072, -5.82, -17.302], [-4.242, -5.822, -17.309], [-2.162, -3.446, -17.102], [-4.354, -10.459, -17.109], [0.021, -10.412, -17.089], [-4.35, -1.334, -16.925], [-6.508, -3.575, -16.926], [0.031, -1.359, -16.954], [-2.163, -6.173, -15.782], [-6.496, -6.179, -15.71], [-2.18, -9.993, -15.558], [-6.508, -9.984, -15.51], [-4.283, -3.77, -15.428], [-0.039, -3.776, -15.425], [-6.522, -1.252, -15.322], [-2.142, -1.244, -15.338], [-2.168, -8.891, -13.002], [-6.516, -8.885, -12.952], [-4.334, -4.936, -12.895], [0.004, -4.939, -12.893], [-6.516, -1.266, -12.643], [-2.171, -1.271, -12.646], [-0.013, -7.553, -12.173], [-4.326, -7.553, -12.177], [-6.512, -3.822, -11.856], [-2.165, -3.821, -11.836], [2.171, -11.267, -11.794], [-2.166, -11.252, -11.816], [-4.344, -7.524, -9.444], [-0.001, -7.525, -9.441], [-2.172, -3.779, -9.208], [-6.517, -3.782, -9.222], [2.176, -11.262, -9.174], [-4.346, 0.035, -9.192], [-6.518, -8.699, -8.431], [0.004, -5.075, -8.414], [-2.173, -8.701, -8.427], [-4.347, -5.075, -8.414], [-6.513, -1.262, -8.401], [-2.176, -1.254, -8.4], [-6.519, -8.782, -5.757], [0.0, -5.018, -5.757], [-2.173, -8.782, -5.757], [-4.346, -5.018, -5.757], [-6.519, -1.255, -5.757], [-2.173, -1.255, -5.757], [-4.346, -7.528, -4.877], [-6.519, -3.764, -4.877], [0.0, -7.528, -4.877], [-2.173, -3.764, -4.877], [-4.346, 0.0, -4.877], [0.0, 0.0, -4.877], [-4.346, -7.528, -2.212], [-6.519, -3.764, -2.212], [0.0, -7.528, -2.212], [-2.173, -3.764, -2.212], [-4.346, 0.0, -2.212], [0.0, 0.0, -2.212], [-6.519, -8.782, -1.332], [0.0, -5.018, -1.332], [-2.173, -8.782, -1.332], [-4.346, -5.018, -1.332], [-6.519, -1.255, -1.332], [-2.173, -1.255, -1.332], [-6.519, -8.782, 1.332], [0.0, -5.018, 1.332], [-2.173, -8.782, 1.332], [-4.346, -5.018, 1.332], [-6.519, -1.255, 1.332], [-2.173, -1.255, 1.332], [-4.346, -7.528, 2.212], [-6.519, -3.764, 2.212], [0.0, -7.528, 2.212], [-2.173, -3.764, 2.212], [-4.346, 0.0, 2.212], [0.0, 0.0, 2.212], [-4.346, -7.528, 4.877], [-6.519, -3.764, 4.877], [0.0, -7.528, 4.877], [-2.173, -3.764, 4.877], [-4.346, 0.0, 4.877], [0.0, 0.0, 4.877], [-6.519, -8.782, 5.757], [0.0, -5.018, 5.757], [-2.173, -8.782, 5.757], [-4.346, -5.018, 5.757], [-6.519, -1.255, 5.757], [-2.173, -1.255, 5.757], [-6.487, -8.754, 8.424], [-0.088, -5.074, 8.432], [-2.136, -8.774, 8.396], [-4.344, -4.985, 8.416], [-6.509, -1.314, 8.405], [-2.156, -1.264, 8.406], [-4.346, -0.011, 9.191], [-6.486, -11.277, 9.199], [-4.306, -7.503, 9.258], [-6.573, -3.845, 9.261], [0.008, -7.56, 9.413], [-2.179, -3.75, 9.42], [-2.217, -10.942, 11.847], [0.004, -0.28, 11.862], [-3.812, -7.28, 11.892], [-7.068, -3.939, 11.887], [-2.582, -3.391, 12.026], [0.37, -7.838, 12.039], [-1.854, -8.615, 13.377], [-0.378, -2.612, 13.382], [-4.369, -11.269, 13.446], [-3.053, -5.404, 13.904], [0.83, -5.777, 13.897], [1.14, -10.04, 13.893], [-3.336, -1.111, 13.903], [-5.586, -3.285, 14.002], [-5.298, -7.893, 14.019], [-5.454, -5.587, 15.418], [-1.185, -1.072, 15.559], [-1.003, -10.083, 15.561], [-5.394, -10.071, 15.62], [-5.498, -1.117, 15.623], [-3.102, -7.799, 15.688], [-7.783, -3.362, 15.662], [-3.398, -3.29, 15.73], [-1.106, -5.585, 15.75], [1.211, -7.856, 15.758], [-3.299, -1.043, 17.392], [-1.011, -7.853, 17.39], [-3.217, -10.098, 17.29], [-7.674, -1.079, 17.295], [-1.179, -3.315, 17.378], [-3.33, -5.563, 17.405], [-5.345, -7.81, 17.422], [1.105, -10.124, 17.399], [-5.542, -3.358, 17.414], [-7.558, -5.577, 17.402], [-5.502, -1.054, 19.069], [-3.188, -7.87, 19.126], [-5.385, -10.107, 19.073], [-1.119, -1.05, 19.127], [-3.34, -3.292, 19.14], [-5.442, -5.592, 19.229], [1.15, -7.862, 19.136], [-1.079, -10.108, 19.127], [-7.698, -3.294, 19.142], [-1.096, -5.594, 19.05], [-3.307, -1.053, 20.883], [-1.06, -7.838, 20.896], [-3.251, -10.107, 20.899], [-7.632, -1.043, 20.881], [-1.143, -3.329, 20.857], [-3.222, -5.58, 20.881], [-5.396, -7.862, 20.905], [1.099, -10.096, 20.905], [-5.482, -3.302, 20.869], [-7.67, -5.588, 20.88], [-5.472, -1.118, 22.668], [-3.27, -7.788, 22.661], [-5.422, -10.124, 22.678], [-1.118, -1.124, 22.624], [-3.296, -3.303, 22.622], [-5.444, -5.518, 22.566], [1.141, -7.812, 22.652], [-1.086, -10.145, 22.665], [-7.645, -3.339, 22.598], [-1.11, -5.492, 22.731], [-3.277, -1.118, 24.421], [-1.078, -7.775, 24.263], [-3.268, -10.127, 24.381], [-7.628, -1.162, 24.392], [-1.11, -3.285, 24.472], [-3.315, -5.503, 24.446], [-5.434, -7.751, 24.406], [1.089, -10.133, 24.379], [-5.444, -3.34, 24.465], [-7.569, -5.512, 24.437]]}}, {"contact_face": "(100)", "contact_strains_percent": [3.7, -5.9], "area_angstrom2": 114.5, "formula": "Cd49In42Pd41Se56", "electron_barrier_eV": -0.07, "hole_barrier_eV": 1.49, "interface_energy_J_per_m2": 0.71, "rough_electron_barrier_at_the_opposite_face_eV": 0.16, "k_mesh": [4, 2, 1], "largest_force_eV_per_angstrom": 0.049, "relaxation_settled": true, "thickest_mixed_layer_angstrom": 0.0, "contact_atoms": 83, "contact_atoms_over_3.6_angstrom_from_the_semiconductors": 65, "structure_from_the_learned_potential": {"lattice_angstrom": [[0.0, 7.528, 0.0], [-15.211, -3.764, 0.0], [0.373, -2.123, 40.193]], "species": ["In", "In", "In", "In", "In", "In", "In", "In", "In", "In", "In", "Pd", "Pd", "Pd", "Pd", "Pd", "Pd", "Pd", "Pd", "Se", "Se", "Se", "Se", "Se", "Se", "Se", "Cd", "Cd", "Cd", "Cd", "Cd", "Cd", "Cd", "Se", "Se", "Se", "Se", "Se", "Se", "Se", "Cd", "Cd", "Cd", "Cd", "Cd", "Cd", "Cd", "Se", "Se", "Se", "Se", "Se", "Se", "Se", "Cd", "Cd", "Cd", "Cd", "Cd", "Cd", "Cd", "Se", "Se", "Se", "Se", "Se", "Se", "Se", "Cd", "Cd", "Cd", "Cd", "Cd", "Cd", "Cd", "Se", "Se", "Se", "Se", "Se", "Se", "Se", "Cd", "Cd", "Cd", "Cd", "Cd", "Cd", "Cd", "Se", "Se", "Se", "Se", "Se", "Se", "Se", "Cd", "Cd", "Cd", "Cd", "Cd", "Cd", "Cd", "Se", "Se", "Se", "Se", "Se", "Se", "Se", "Cd", "Cd", "Cd", "Cd", "Cd", "Cd", "Cd", "Se", "Se", "Se", "Se", "Se", "Se", "Se", "In", "In", "In", "In", "In", "In", "In", "In", "In", "Pd", "Pd", "Pd", "Pd", "Pd", "Pd", "Pd", "Pd", "Pd", "Pd", "Pd", "In", "In", "In", "In", "In", "In", "In", "In", "In", "In", "In", "Pd", "Pd", "Pd", "Pd", "Pd", "Pd", "Pd", "Pd", "Pd", "Pd", "Pd", "In", "In", "In", "In", "In", "In", "In", "In", "In", "In", "In", "Pd", "Pd", "Pd", "Pd", "Pd", "Pd", "Pd", "Pd", "Pd", "Pd", "Pd"], "cartesian_positions_angstrom": [[-3.384, 0.142, -16.473], [-10.22, 0.539, -16.513], [-14.469, 2.222, -16.48], [-4.755, 3.243, -16.511], [-7.428, 1.903, -16.491], [-6.012, -1.212, -16.41], [-2.073, 4.563, -16.49], [-13.038, -0.89, -16.439], [-8.751, 4.951, -16.363], [-11.724, 3.668, -16.384], [-0.552, 1.442, -16.381], [-10.862, -1.631, -15.104], [-9.553, 2.725, -15.101], [-1.384, 6.723, -15.051], [-12.381, 1.394, -15.066], [-15.185, -0.034, -15.068], [-2.719, 2.349, -15.012], [-8.073, -0.296, -15.002], [-5.382, 1.07, -14.947], [-6.545, -1.186, -13.042], [-4.369, 2.529, -12.953], [-15.172, -1.214, -12.836], [-12.974, 2.485, -12.858], [-2.236, 6.272, -12.776], [-8.718, 2.508, -12.771], [-10.896, -1.277, -12.67], [-15.2, 3.73, -12.071], [-6.565, 3.858, -12.042], [-2.127, 3.747, -11.947], [-4.408, 0.056, -11.95], [-8.69, -0.016, -11.907], [-13.053, 0.048, -11.84], [-10.876, 3.734, -11.832], [-6.503, 3.779, -9.369], [-15.21, -3.753, -9.378], [-2.191, 3.766, -9.3], [-4.351, 0.004, -9.31], [-8.668, 0.004, -9.267], [-13.052, 0.01, -9.211], [-10.866, 3.763, -9.201], [-15.237, -1.272, -8.415], [-10.855, -1.236, -8.407], [-13.074, 2.533, -8.403], [-6.502, -1.267, -8.407], [-8.658, 2.524, -8.415], [-2.152, 6.288, -8.431], [-4.359, 2.512, -8.416], [-15.211, -1.255, -5.757], [-10.865, -1.255, -5.757], [-13.038, 2.509, -5.757], [-6.519, -1.255, -5.757], [-8.692, 2.509, -5.757], [-2.173, 6.273, -5.757], [-4.346, 2.509, -5.757], [-13.038, 0.0, -4.877], [-8.692, 0.0, -4.877], [-10.865, 3.764, -4.877], [-4.346, 0.0, -4.877], [-6.519, 3.764, -4.877], [0.0, 0.0, -4.877], [-2.173, 3.764, -4.877], [-13.038, 0.0, -2.212], [-8.692, 0.0, -2.212], [-10.865, 3.764, -2.212], [-4.346, 0.0, -2.212], [-6.519, 3.764, -2.212], [0.0, 0.0, -2.212], [-2.173, 3.764, -2.212], [-15.211, -1.255, -1.332], [-10.865, -1.255, -1.332], [-13.038, 2.509, -1.332], [-6.519, -1.255, -1.332], [-8.692, 2.509, -1.332], [-2.173, 6.273, -1.332], [-4.346, 2.509, -1.332], [-15.211, -1.255, 1.332], [-10.865, -1.255, 1.332], [-13.038, 2.509, 1.332], [-6.519, -1.255, 1.332], [-8.692, 2.509, 1.332], [-2.173, 6.273, 1.332], [-4.346, 2.509, 1.332], [-13.038, 0.0, 2.212], [-8.692, 0.0, 2.212], [-10.865, 3.764, 2.212], [-4.346, 0.0, 2.212], [-6.519, 3.764, 2.212], [0.0, 0.0, 2.212], [-2.173, 3.764, 2.212], [-13.038, 0.0, 4.877], [-8.692, 0.0, 4.877], [-10.865, 3.764, 4.877], [-4.346, 0.0, 4.877], [-6.519, 3.764, 4.877], [0.0, 0.0, 4.877], [-2.173, 3.764, 4.877], [-15.211, -1.255, 5.757], [-10.865, -1.255, 5.757], [-13.038, 2.509, 5.757], [-6.519, -1.255, 5.757], [-8.692, 2.509, 5.757], [-2.173, 6.273, 5.757], [-4.346, 2.509, 5.757], [-15.242, -1.21, 8.413], [-10.937, -1.263, 8.502], [-13.007, 2.508, 8.405], [-6.516, -1.293, 8.412], [-8.735, 2.415, 8.42], [-2.129, 6.286, 8.466], [-4.344, 2.462, 8.41], [-6.559, 3.696, 9.129], [-15.138, 3.798, 9.228], [-4.342, -0.038, 9.284], [-2.212, 3.773, 9.296], [-8.706, -0.105, 9.328], [-10.853, 3.742, 9.33], [-13.103, 0.025, 9.397], [-14.719, -2.962, 11.799], [-13.728, 0.828, 11.86], [-6.513, 3.636, 11.799], [-4.384, -0.17, 11.961], [-2.559, 3.571, 11.956], [-8.434, -0.041, 11.992], [-10.661, 3.464, 12.001], [-6.459, -1.517, 13.18], [-0.222, 3.05, 13.285], [-4.657, 2.187, 13.302], [-8.399, 2.748, 13.554], [-11.784, 1.299, 13.651], [-9.742, -1.569, 13.739], [-12.619, -2.966, 13.694], [-3.086, 5.563, 13.756], [-0.153, 6.736, 13.798], [-9.436, 0.888, 15.221], [-11.837, -0.911, 15.272], [-7.826, 4.951, 15.348], [-0.904, 4.697, 15.402], [-10.508, 3.715, 15.501], [-14.665, -2.173, 15.436], [-2.196, 0.054, 15.462], [-13.277, 2.552, 15.52], [-6.481, 2.088, 15.428], [-5.088, -1.292, 15.496], [-3.779, 3.446, 15.509], [-1.612, 2.445, 16.848], [-0.179, 6.934, 17.164], [-13.948, 0.112, 16.859], [-4.368, 1.066, 16.816], [-2.982, 5.528, 17.146], [-7.238, -0.192, 16.769], [-5.807, 4.176, 17.125], [-9.869, -1.57, 17.063], [-8.516, 2.828, 17.138], [-12.6, -2.921, 17.177], [-11.26, 1.479, 17.11], [-2.328, 0.345, 18.652], [-0.826, 4.572, 18.6], [-14.752, -1.99, 18.645], [-5.161, -0.994, 18.596], [-3.645, 3.19, 18.68], [-7.854, 5.197, 18.715], [-6.391, 1.829, 18.66], [-10.553, 3.743, 18.862], [-9.159, 0.57, 18.759], [-13.303, 2.259, 18.768], [-11.947, -0.7, 18.755], [-1.581, 2.461, 20.392], [-0.233, 6.92, 20.333], [-14.062, 0.081, 20.415], [-4.358, 1.082, 20.374], [-2.971, 5.544, 20.267], [-7.119, -0.236, 20.436], [-5.728, 4.207, 20.282], [-9.889, -1.582, 20.479], [-8.441, 2.835, 20.378], [-12.685, -2.95, 20.413], [-11.24, 1.472, 20.438], [-2.279, 0.169, 22.025], [-0.978, 4.722, 22.065], [-14.75, -2.246, 22.093], [-5.005, -1.164, 21.983], [-3.679, 3.371, 22.018], [-7.73, 4.996, 22.063], [-6.387, 2.082, 22.114], [-10.536, 3.67, 22.081], [-9.164, 0.711, 22.122], [-13.376, 2.323, 22.049], [-11.99, -0.701, 22.109]]}, "structure_relaxed_in_r2scan": {"lattice_angstrom": [[0.0, 7.528, 0.0], [-15.211, -3.764, 0.0], [0.367, -2.112, 40.187]], "species": ["In", "In", "In", "In", "In", "In", "In", "In", "In", "In", "In", "Pd", "Pd", "Pd", "Pd", "Pd", "Pd", "Pd", "Pd", "Se", "Se", "Se", "Se", "Se", "Se", "Se", "Cd", "Cd", "Cd", "Cd", "Cd", "Cd", "Cd", "Se", "Se", "Se", "Se", "Se", "Se", "Se", "Cd", "Cd", "Cd", "Cd", "Cd", "Cd", "Cd", "Se", "Se", "Se", "Se", "Se", "Se", "Se", "Cd", "Cd", "Cd", "Cd", "Cd", "Cd", "Cd", "Se", "Se", "Se", "Se", "Se", "Se", "Se", "Cd", "Cd", "Cd", "Cd", "Cd", "Cd", "Cd", "Se", "Se", "Se", "Se", "Se", "Se", "Se", "Cd", "Cd", "Cd", "Cd", "Cd", "Cd", "Cd", "Se", "Se", "Se", "Se", "Se", "Se", "Se", "Cd", "Cd", "Cd", "Cd", "Cd", "Cd", "Cd", "Se", "Se", "Se", "Se", "Se", "Se", "Se", "Cd", "Cd", "Cd", "Cd", "Cd", "Cd", "Cd", "Se", "Se", "Se", "Se", "Se", "Se", "Se", "In", "In", "In", "In", "In", "In", "In", "In", "In", "Pd", "Pd", "Pd", "Pd", "Pd", "Pd", "Pd", "Pd", "Pd", "Pd", "Pd", "In", "In", "In", "In", "In", "In", "In", "In", "In", "In", "In", "Pd", "Pd", "Pd", "Pd", "Pd", "Pd", "Pd", "Pd", "Pd", "Pd", "Pd", "In", "In", "In", "In", "In", "In", "In", "In", "In", "In", "In", "Pd", "Pd", "Pd", "Pd", "Pd", "Pd", "Pd", "Pd", "Pd", "Pd", "Pd"], "cartesian_positions_angstrom": [[-3.364, 0.138, -16.458], [-10.216, 0.539, -16.559], [-14.46, 2.201, -16.502], [-4.738, 3.267, -16.506], [-7.429, 1.924, -16.495], [-6.015, -1.211, -16.406], [-2.05, 4.567, -16.485], [-13.034, -0.904, -16.471], [-8.763, 4.952, -16.355], [-11.698, 3.666, -16.395], [-0.553, 1.448, -16.409], [-10.864, -1.598, -15.099], [-9.555, 2.694, -15.092], [-1.34, 6.737, -15.033], [-12.367, 1.375, -15.082], [-15.16, -0.05, -15.066], [-2.708, 2.36, -15.014], [-8.09, -0.274, -14.998], [-5.385, 1.079, -14.968], [-6.528, -1.158, -13.047], [-4.378, 2.514, -12.961], [-15.194, -1.243, -12.837], [-12.983, 2.482, -12.869], [-2.252, 6.254, -12.768], [-8.715, 2.529, -12.747], [-10.902, -1.264, -12.654], [-15.214, 3.708, -12.081], [-6.55, 3.876, -12.073], [-2.148, 3.728, -11.96], [-4.395, 0.057, -11.935], [-8.684, -0.005, -11.928], [-13.076, 0.043, -11.86], [-10.886, 3.74, -11.843], [-6.507, 3.781, -9.381], [-15.213, -3.758, -9.372], [-2.195, 3.761, -9.29], [-4.353, 0.004, -9.283], [-8.671, 0.003, -9.268], [-13.06, 0.006, -9.209], [-10.871, 3.762, -9.195], [-15.242, -1.279, -8.422], [-10.859, -1.234, -8.417], [-13.079, 2.53, -8.41], [-6.511, -1.273, -8.413], [-8.657, 2.524, -8.426], [-2.15, 6.283, -8.437], [-4.369, 2.52, -8.421], [-15.211, -1.255, -5.757], [-10.865, -1.255, -5.757], [-13.038, 2.509, -5.757], [-6.519, -1.255, -5.757], [-8.692, 2.509, -5.757], [-2.173, 6.273, -5.757], [-4.346, 2.509, -5.757], [-13.038, 0.0, -4.877], [-8.692, 0.0, -4.877], [-10.865, 3.764, -4.877], [-4.346, 0.0, -4.877], [-6.519, 3.764, -4.877], [0.0, 0.0, -4.877], [-2.173, 3.764, -4.877], [-13.038, 0.0, -2.212], [-8.692, 0.0, -2.212], [-10.865, 3.764, -2.212], [-4.346, 0.0, -2.212], [-6.519, 3.764, -2.212], [0.0, 0.0, -2.212], [-2.173, 3.764, -2.212], [-15.211, -1.255, -1.332], [-10.865, -1.255, -1.332], [-13.038, 2.509, -1.332], [-6.519, -1.255, -1.332], [-8.692, 2.509, -1.332], [-2.173, 6.273, -1.332], [-4.346, 2.509, -1.332], [-15.211, -1.255, 1.332], [-10.865, -1.255, 1.332], [-13.038, 2.509, 1.332], [-6.519, -1.255, 1.332], [-8.692, 2.509, 1.332], [-2.173, 6.273, 1.332], [-4.346, 2.509, 1.332], [-13.038, 0.0, 2.212], [-8.692, 0.0, 2.212], [-10.865, 3.764, 2.212], [-4.346, 0.0, 2.212], [-6.519, 3.764, 2.212], [0.0, 0.0, 2.212], [-2.173, 3.764, 2.212], [-13.038, 0.0, 4.877], [-8.692, 0.0, 4.877], [-10.865, 3.764, 4.877], [-4.346, 0.0, 4.877], [-6.519, 3.764, 4.877], [0.0, 0.0, 4.877], [-2.173, 3.764, 4.877], [-15.211, -1.255, 5.757], [-10.865, -1.255, 5.757], [-13.038, 2.509, 5.757], [-6.519, -1.255, 5.757], [-8.692, 2.509, 5.757], [-2.173, 6.273, 5.757], [-4.346, 2.509, 5.757], [-15.258, -1.224, 8.399], [-10.953, -1.287, 8.496], [-13.016, 2.502, 8.393], [-6.513, -1.301, 8.398], [-8.734, 2.406, 8.406], [-2.127, 6.276, 8.458], [-4.346, 2.45, 8.401], [-6.557, 3.69, 9.148], [-15.148, 3.788, 9.256], [-4.343, -0.05, 9.298], [-2.215, 3.767, 9.308], [-8.716, -0.12, 9.316], [-10.856, 3.71, 9.335], [-13.119, 0.012, 9.39], [-14.683, -2.953, 11.827], [-13.873, 0.858, 11.809], [-6.517, 3.594, 11.808], [-4.34, -0.187, 11.976], [-2.576, 3.545, 11.964], [-8.398, -0.124, 11.955], [-10.697, 3.26, 12.006], [-6.451, -1.552, 13.17], [-0.23, 3.028, 13.276], [-4.663, 2.17, 13.312], [-8.437, 2.816, 13.618], [-11.88, 1.258, 13.617], [-9.73, -1.453, 13.83], [-12.552, -2.964, 13.702], [-3.057, 5.541, 13.756], [-0.086, 6.68, 13.79], [-9.383, 0.905, 15.35], [-11.887, -0.858, 15.272], [-7.813, 4.969, 15.362], [-0.933, 4.67, 15.399], [-10.482, 3.756, 15.572], [-14.665, -2.167, 15.464], [-2.164, 0.041, 15.439], [-13.255, 2.574, 15.528], [-6.466, 2.1, 15.431], [-5.064, -1.303, 15.483], [-3.78, 3.447, 15.517], [-1.618, 2.415, 16.842], [-0.169, 6.936, 17.161], [-13.96, 0.135, 16.855], [-4.36, 1.058, 16.798], [-2.986, 5.54, 17.132], [-7.198, -0.186, 16.75], [-5.799, 4.189, 17.128], [-9.877, -1.512, 17.055], [-8.482, 2.855, 17.159], [-12.602, -2.884, 17.177], [-11.266, 1.513, 17.125], [-2.329, 0.319, 18.659], [-0.866, 4.568, 18.541], [-14.756, -1.999, 18.65], [-5.128, -0.994, 18.602], [-3.649, 3.194, 18.636], [-7.84, 5.212, 18.658], [-6.377, 1.837, 18.639], [-10.532, 3.779, 18.827], [-9.141, 0.592, 18.725], [-13.301, 2.305, 18.754], [-11.953, -0.673, 18.744], [-1.591, 2.48, 20.384], [-0.225, 6.918, 20.333], [-14.07, 0.102, 20.393], [-4.361, 1.108, 20.383], [-2.969, 5.538, 20.276], [-7.108, -0.231, 20.42], [-5.726, 4.214, 20.284], [-9.875, -1.566, 20.45], [-8.434, 2.852, 20.375], [-12.668, -2.938, 20.417], [-11.233, 1.488, 20.421], [-2.282, 0.186, 22.007], [-0.974, 4.732, 22.064], [-14.766, -2.229, 22.062], [-5.009, -1.134, 22.003], [-3.675, 3.377, 22.044], [-7.732, 5.014, 22.055], [-6.398, 2.085, 22.142], [-10.533, 3.677, 22.078], [-9.155, 0.717, 22.099], [-13.366, 2.308, 22.069], [-11.984, -0.682, 22.079]]}}], "notes_on_the_results": {"notes": ["in cells 1, 2 and 3 the two interfaces together are rich in the semiconductor's anions, as the search could choose among a face's endings and add atoms; a real contact with fewer to draw on could have another barrier", "at electron barriers under 0.16 eV the Fermi level is inside r²SCAN's own conduction band, whose electrons may hold the barrier up", "the search could add or remove atoms at the chemical potentials given, as if from a reservoir, and the interface energy includes what that gained; had the two crystals been their only source, with pure elements left over, the same cells would give 1.27 J/m², or less if those elements reacted in turn", "the calculated gap is 0.2 to 0.4 eV narrower than the measured one"]}, "run_times": ["structure search with the learned potential PET-MAD, 4 runs (79 to 188 atoms): 406 to 1,331 s each on 16 vCPUs (AMD EPYC).", "r²SCAN relaxation in our DFT code (158 atoms): 303 s on 16 vCPUs (AMD EPYC).", "r²SCAN single point in our DFT code (158 atoms): 686 s on 60 vCPUs (Intel Xeon).", "r²SCAN relaxation in our DFT code, 2 runs (177 to 188 atoms): 246 to 472 s each on 60 vCPUs (AMD EPYC, Intel Xeon).", "r²SCAN single point in our DFT code, 2 runs (177 to 188 atoms): 269 to 381 s each on 60 vCPUs (Intel Xeon)."]}